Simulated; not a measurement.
{"formula": "SnS", "space_group": "Cmcm", "property": "point defect", "of": {"defect": "interstitial Sn"}, "method": {"name": "DD-RSH-CAM supercell at one k-point, with the atoms held where r²SCAN+rVV10 left them after a search in PBEsol, and corrected for its size", "program": "VASP 6.6.1, with our DFT code for the band gap and the permittivities, and pydefect 0.10.1 for the correction", "known_error": "This sort of defect wasn't checked systematically, but donors' levels deeper than 0.1 eV were 0.4 eV from measured ones on average, and anion vacancies' 0.2 eV."}, "notes": ["Only the nearest neighbours are listed, so longer bonds may be left out.", "A shallow level's depth isn't the hybrid's own, since the model takes its mass and permittivity from the study in r²SCAN.", "The remaining notes are on the crystal's structure and ground state.", "A real form can lie above another if it is made at high pressure or temperature. DFT can also misrank two forms, as r²SCAN puts rutile above anatase, and hcp Co above bcc."], "caution": "Some of these results are doubtful; see the notes after them.", "values": {"host_band_gap_eV": 0.42, "stable_charges": [2, 1, 0], "further_charges_may_be_stable": true, "transition_levels": [{"charges": "+2/+1", "above_valence_band_eV": 0.42, "below_conduction_band_eV": 0.0, "kind": "shallow donor"}, {"charges": "+1/0", "above_valence_band_eV": 0.42, "below_conduction_band_eV": 0.0, "kind": "shallow donor"}]}, "structure": {"cell": {"a": 4.062, "b": 11.565, "c": 4.063}, "sites": [["Sn", "4c", 0, 0.1251, 0.25], ["S", "4c", 0, 0.3476, 0.25]], "relaxed_in": "r²SCAN+rVV10", "starting_structure": "a measured one from the Crystallography Open Database"}, "ground_state": {"method": "r²SCAN+rVV10", "program": "our DFT code", "energy_above_hull_meV_per_atom": 23, "magnetic_order": "none"}, "notes_on_the_results": {"notes": ["By its imaginary polar vibration the perfect crystal would distort at 0 K, and these numbers are for the undistorted form.", "Charges from +4 to 0 were calculated, in a supercell of 48 atoms whose images lie 11.6 Å apart. There, at one mean-value k-point, away from Γ, VASP relaxed 22 defect structures with PBEsol, and then, with r²SCAN+rVV10, the best at each charge that the defect held. A relaxation stops, often at its first step in the second functional, once it is predicted to gain under 4 meV more in the first or 8 meV in the second, and that gain is counted. One that runs out of steps may have up to 50 meV left. The size correction (after Kumagai and Oba) uses a static permittivity taken as 20 to over 200 by axis. In our DFT code's perturbation theory with r²SCAN a polar vibration is imaginary, at 97i cm⁻¹, so the crystal has no static permittivity of its own, and that vibration is taken as real and very soft.", "VASP then ran DD-RSH-CAM on three of the defect's structures and on the perfect cell, with the atoms held. Those are the states that were stable in r²SCAN or might become so, and the hybrid hasn't tested any other charge. The valence-band top is the perfect cell's highest level, moved by r²SCAN's step from its k-point to the true top, and the gap of 0.4 eV is DD-RSH-CAM's by our DFT code. These values leave out spin–orbit coupling, which narrows the ground state's gap by 0.02 eV. DD-RSH-CAM's share of exact exchange falls from 100% at short range to 6% at long range, which is the inverse of the crystal's electronic permittivity, and is half way between at 0.4 Å.", "As the Fermi level rises through the gap, the defect's charge goes from +2 to +1, then 0. (+2/+1) is shallow: no deeper state of its electron was found, and a hydrogen-like model with a calculated band mass of 0.22 free-electron masses binds it by under 0.01 eV. (+1/0) is shallow: no deeper state of its electron was found, and a hydrogen-like model with a calculated band mass of 0.22 free-electron masses binds it by under 0.01 eV. No negative state was found to be stable in the gap.", "Counting from the valence-band top, the study from r²SCAN+rVV10's energies, in HSE06's gap of 0.6 eV, has (+2/+1) shallow, under 0.01 eV from the conduction-band bottom by a hydrogen-like model; (+1/0) shallow, under 0.01 eV from the conduction-band bottom by a hydrogen-like model.", "At a charge of +2, it has 3 S at 2.66 to 2.73 Å and 2 Sn at 2.79 to 3.06 Å, and one Sn atom has moved 1.1 Å away from it.", "In DD-RSH-CAM some of the charge is in a band at a charge of +1, so that state is left out.", "No run was made at a negative charge, since the search stops where PBEsol shows no level of the defect's own for more electrons, so such a state isn't ruled out.", "These further numbers aren't settled. A state at a charge of +1 isn't counted, since some of the charge is in a band. If it is counted, then by DD-RSH-CAM's own states, at +2, +1 and 0, (+2/+1) lies 0.47 eV inside the conduction band. The energy of so spread an electron depends on the cell. At its one k-point, the perfect crystal's lowest empty level lies 0.75 eV above the conduction-band bottom, and the electron gains up to 0.11 eV by exchange with itself.", "The remaining notes are on the crystal's structure and ground state.", "The crystal lies 23 meV per atom above another structure of this formula, a measured one (COD 8104281) in space group Pnma.", "In r²SCAN+rVV10, a gap as narrow as this crystal's is often half the real one, or less."]}, "run_times": {"this_property": ["Our DFT code, r²SCAN DFPT permittivity and Born charges with their ground state (4 atoms, 240 k-points, 750-point k-mesh for the density and further k-points of its own for the field's response): 81 s on 4 vCPUs (AMD EPYC).", "Our DFT code, RPA@r²SCAN dielectric matrix at one q-point with its ground state (4 atoms, 6 k-points, 857 empty bands, 150 eV screening cutoff): 10 s on 4 vCPUs (AMD EPYC).", "Our DFT code, DD-RSH-CAM single point (4 atoms, 300 k-points): 34 s on 16 vCPUs (AMD EPYC).", "Our DFT code, DD-RSH-CAM's screened stand-in single point with band energies, 3 runs (4 atoms, 300 k-points): from 76 s (bands at 5 k-points) to 97 s (bands at 7 k-points) on 16 vCPUs (AMD EPYC), summing to 4.3 min.", "Our DFT code, r²SCAN single point, 2 runs (4 atoms): 4 s (120 k-points) and 5 s (400 k-points) on 4 vCPUs.", "Our DFT code, r²SCAN single point with band energies, 5 runs (4 atoms): from 3 s (240 k-points, bands at 10 k-points) to 15 s (240 k-points, bands at 239 k-points) on 4 vCPUs, summing to 32 s.", "Our DFT code, HSE06 single point with band energies (4 atoms, 300 k-points, bands at 5 k-points): 73 s on 16 vCPUs (AMD EPYC).", "Our DFT code, r²SCAN DFPT Γ-point phonons, permittivity and Born charges with their ground state (4 atoms, 240 k-points, 750-point k-mesh for the density and further k-points of its own for the field's response): 39 s on 16 vCPUs (AMD EPYC).", "pydefect, finite-size charge corrections, 22 runs: 2 to 3 s each on 4 vCPUs, summing to 50 s.", "Its runs, timed or not, include those on the perfect crystal, and the semilocal search for the defect's structures."]}}